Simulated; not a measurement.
{"series": "Cr adatoms on faces of Pd", "what_changes": "the face", "about": "These values are gathered from the members' own records, and the series may have further members that aren't given here. A pair of members is compared in the methods that have both. The methods disagree on it if two put it in opposite orders, each by more than any stated margin, and it's otherwise too close to tell if one is within that margin. Signs are counted likewise. A percentage is null where the mean size is within the margin. Agreement between methods doesn't show that they're right.", "quantities": [{"quantity": "barrier for hopping, in the easiest direction, in eV", "methods_and_checks": ["Plane-wave PAW in the DFT code. Sites and paths were searched on a learned potential that was corrected to each member's first method, and were converged in every semilocal one, while any hybrid's values are single points. A barrier for hopping is the highest saddle on the lowest route that was found from the adatom's lowest site to a copy of it, less that site's energy. On flat faces, mostly of metals, r²SCAN+rVV10's barriers have a median error of 26% against 87 measurements, which misses our mark of 20%."], "members": [{"member": "Pd(100)", "note": "Its own record lists a doubt.", "PBEsol": 0.884, "r²SCAN+rVV10": 0.688, "RPBE": 0.713}, {"member": "Pd(111)", "note": "Its own record lists a doubt.", "PBEsol": 0.08, "r²SCAN+rVV10": 0.08, "RPBE": 0.071}], "agreement": {"margin": 0.02, "all methods": {"on_each_member's_sign": {"agree": 2, "disagree": 0}, "on_each_pair's_order": {"agree": 1, "disagree": 0}}, "r²SCAN+rVV10 against PBEsol": {"on_each_member's_sign": {"agree": 2, "disagree": 0}, "on_each_pair's_order": {"agree": 1, "disagree": 0}, "mean_difference": -0.098, "mean_absolute_difference_as_percent_of_the_mean_size": 20.3, "mean_absolute_difference_in_changes_between_members_as_percent_of_their_mean_size": 24.4}, "RPBE against PBEsol": {"on_each_member's_sign": {"agree": 2, "disagree": 0}, "on_each_pair's_order": {"agree": 1, "disagree": 0}, "mean_difference": -0.09, "mean_absolute_difference_as_percent_of_the_mean_size": 18.7, "mean_absolute_difference_in_changes_between_members_as_percent_of_their_mean_size": 20.1}}}, {"quantity": "adsorption energy, in eV", "methods_and_checks": ["Plane-wave PAW in the DFT code. Sites and paths were searched on a learned potential that was corrected to each member's first method, and were converged in every semilocal one, while any hybrid's values are single points. An adsorption energy is from the clean slab and the free atom, and is negative where the atom binds. Against 26 measured adsorption energies of metal atoms, nearly all on metals, r²SCAN+rVV10's median error is 26% (0.53 eV; always guessing the measured median gives 15%), and it binds too strongly in 21. That misses our mark of 10%."], "members": [{"member": "Pd(100)", "note": "Its own record lists a doubt.", "PBEsol": -3.975, "r²SCAN+rVV10": -3.505, "RPBE": -3.052}, {"member": "Pd(111)", "note": "Its own record lists a doubt.", "PBEsol": -3.444, "r²SCAN+rVV10": -3.113, "RPBE": -2.633}], "agreement": {"margin": 0.02, "all methods": {"on_each_member's_sign": {"agree": 2, "disagree": 0}, "on_each_pair's_order": {"agree": 1, "disagree": 0}}, "r²SCAN+rVV10 against PBEsol": {"on_each_member's_sign": {"agree": 2, "disagree": 0}, "on_each_pair's_order": {"agree": 1, "disagree": 0}, "mean_difference": 0.401, "mean_absolute_difference_as_percent_of_the_mean_size": 10.8, "mean_absolute_difference_in_changes_between_members_as_percent_of_their_mean_size": 26.2}, "RPBE against PBEsol": {"on_each_member's_sign": {"agree": 2, "disagree": 0}, "on_each_pair's_order": {"agree": 1, "disagree": 0}, "mean_difference": 0.867, "mean_absolute_difference_as_percent_of_the_mean_size": 23.4, "mean_absolute_difference_in_changes_between_members_as_percent_of_their_mean_size": 21.1}}}]}